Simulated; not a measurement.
{"molecule": "ScH(vinyl)2", "what": "How hydridodivinylscandium ionises, takes up an electron and breaks into ions, in the gas", "formula": "C4H7Sc", "ligands": {"vinyl": "vinyl"}, "about": "Each species is calculated as one molecule in vacuum, in its lowest form found. Molecules are chosen to fill series, and some have never been made.", "note": "ScH(vinyl)2 has 2 further Sc–C contacts at a bonding distance (2.46 Å) and 2 further Sc–H contacts at a bonding distance (2.19 Å).", "series": ["The ions of MH(vinyl)2, in the gas", "The ions of ScHX2, in the gas", "The ions of ScH₃₋ₙ(vinyl)ₙ, in the gas", "Ions by the loss of H from MH(vinyl)2, in the gas", "Ions by the loss of H from ScHX2, in the gas", "Ions by the loss of vinyl from MH(vinyl)2, in the gas", "Ions by the loss of X from ScHX2, in the gas"], "method": {"program": "PySCF 2.15.1, with density fitting. Our own code converges most of its orbitals, by direct minimisation, moves the atoms, and does some of its sums in a faster order.", "structures": "Relaxed in ωB97X-D3(BJ) and def2-TZVP (def2-SVP on C and H past 12 atoms), with core potentials beyond Kr, and with diffuse s and p functions for an anion. Differences of its forces gave the harmonic vibrations. Hirshfeld's charges and spins rest on spherical, spin-restricted Hartree–Fock atoms in their ground configurations, with fractional fillings.", "search": "A neutral's shapes, conformers and spins were searched with the learned potential OrbMol-v2, and then with DFT. Each ion was relaxed in its likely spins, first in def2-SVP, from the neutral's structure, from forms that the potential proposed and, with up to 8 atoms, from stretched and bent ones. It's the lowest form that any start reached, even if its bonds changed. Other isomers weren't searched for, and may lie lower.", "energies": "Differences of single points on those structures, with all electrons and scalar relativity (X2C), in x2c-TZVPPall with diffuse s, p and d functions (on H, x2c-TZVPall with a diffuse s). Each electronic state is the lowest found in ωB97X-D3(BJ), and the other methods start from it. Open shells are unrestricted, and so is a singlet where that was found to lower it. The main method is ωB97M-V, whose VV10 term is added after convergence, and B2GP-PLYP is a double hybrid. Each species has the spin that is lowest in ωB97M-V, unless all three other functionals put another lower. PBE0, and r²SCAN more so, tend to spread a hole or an extra electron too widely, which makes such ions too stable. An anion counts only if it holds its electron, in ωB97M-V and at its own structure, since the energy of one that doesn't depends on the basis.", "CCSD(T)": "On BHandHLYP's determinant of the same state, in x2c-QZVPPall with diffuse s to f functions (on H, x2c-TZVPPall with diffuse s and p). The empty orbitals are cut to the natural ones with fillings over about 10⁻⁴, and MP2 adds the rest. The valence is correlated, with the outer core of groups 1 to 12 and the filled d shell of groups 13 and 14. It isn't extrapolated to a complete basis.", "shared_terms": "Every method's value includes the same spin–orbit shift, from two-component X2C with Boettger's screening, in a split-valence basis, with 30% exact and 70% non-collinear Slater exchange, whose spin part is scaled where a transition metal's spin would otherwise change. In tests that scaling itself lowered a state by up to 0.14 eV (2% of an ionisation energy), and which states had it isn't recorded. The shift can also miss much of a degenerate level's lowering, which matters most in small radicals of heavy metals. Adiabatic values and thresholds are for 0 K, with the same unscaled zero-point energies. Vertical ones have none. An affinity is positive where the anion lies below the neutral.", "neutrals_whose_search_was_refined_in_PBE0-D3(BJ)_in_dft": ["ScH(vinyl)2", "Sc(vinyl)2", "C2H3"]}, "checks_against_measurements": ["On 24 measured vertical ionisation energies of transition metals' compounds (d⁰ and d¹⁰ halides and oxides, metallocenes and two carbonyls), ωB97M-V is off by a mean of 0.22 eV (2.3%), which passes the limit of 5% that was set beforehand, as do its trends. It had no case like this one, so this counts as unchecked.", "On 23 measured adiabatic ionisation energies of transition metals' compounds (small oxides, carbonyls, Cp compounds and three monofluorides), ωB97M-V is off by a mean of 0.22 eV (2.9%), which passes the limit of 5% that was set beforehand, as do its trends. It had no case like this one, so this counts as unchecked.", "On 36 measured adiabatic electron affinities of transition metals' compounds (mostly oxides and carbonyls, with only two halides), ωB97M-V is off by a mean of 0.20 eV (9.8%), which passes the limit of 12% that was set beforehand, as do its trends. It had no case like this one, so this counts as unchecked.", "On 14 measured vertical detachment energies (two thirds of them of metal halides' closed-shell anions), ωB97M-V is off by a mean of 0.13 eV (2.7%), but that is too few to judge. It gave no value for 1 more. Its mean signed error is -2.0%, and its largest is 0.22 eV. Its differences between related molecules are 17% off, and 5 of the 5 that are clearly not zero have the right sign. The other methods' mean errors are PBE0-D3(BJ) 11.1% on 14, r²SCAN-D4 15.0% on 14, B2GP-PLYP-D3(BJ) 5.4% on 14, CCSD(T) 1.2% on 14.", "On 16 measured thresholds of dissociative ionisation (of halomethanes, three hydrides and three carbonyls), ωB97M-V is off by a mean of 0.25 eV (2.1%), which passes the limit of 3% that was set beforehand, as do its trends. It had no case like this one, so this counts as unchecked.", "Vertical affinities and the other thresholds have no check of their own."], "check_of_the_search": "120 of these molecules, of up to 25 atoms, were drawn at random and calculated again from other starts, with twice the search. Of 63 main-group ones, 59 kept their ionisation energies and adiabatic affinity within 0.05 eV (about 0.5% of an ionisation energy), and in 1 a value changed by over 0.2 eV or only one search found the ion. Of 57 with a transition metal, 54 kept their ionisation energies and adiabatic affinity within 0.05 eV (about 0.5% of an ionisation energy), and in none a value changed by over 0.2 eV or only one search found the ion.", "check_in_a_second_code": "Psi4 1.11 repeated ωB97M-V's single points for 56 small molecules drawn at random, from its own first guess and with no search for the electronic state. Of 99 adiabatic ionisation energies and affinities, 88 agree within 0.02 eV (about 0.2% of an ionisation energy, or 1% of an affinity), and 9 differ by over 0.1 eV. In 8 of those Psi4's total energies are the higher, as they would be if it stopped in a higher state. The median difference is 0.3 meV. ", "doubts": ["Some of these results are doubtful; see the notes after them."], "ionisation": {"vertical_ionisation_energy": {"eV": {"ωB97M-V": 9.32, "PBE0-D3(BJ)": 8.9, "r²SCAN-D4": 8.65, "B2GP-PLYP-D3(BJ)": 9.21, "CCSD(T)": 9.29}, "agreement": "They agree on its sign, and span 0.67 eV (7% of ωB97M-V's).", "of_which_eV": {"spin–orbit": 0.0}}, "adiabatic_ionisation_energy": {"the_ion_is": "rearranged", "eV": {"ωB97M-V": 5.87, "PBE0-D3(BJ)": 5.57, "r²SCAN-D4": 5.64, "B2GP-PLYP-D3(BJ)": 5.89, "CCSD(T)": 6.05}, "agreement": "They agree on its sign, and span 0.48 eV (8% of ωB97M-V's).", "of_which_eV": {"zero-point": 0.14, "spin–orbit": 0.0}}, "the_ion's_relaxation_from_the_neutral's_structure_in_ωB97M-V_eV": -3.59, "the_orbital_that_is_emptied_in_ωB97M-V": {"percent_on": {"H 1s": 43, "C 2p": 36, "Sc 3d": 12, "C 2s": 4, "beyond the free atoms' filled and partly filled shells": 4}, "rms_radius_Å": 2.1, "without_that_electron_it_is_a": "doublet"}, "notes": ["ScH(vinyl)2⁺ has 1 new C–C contact at a bonding distance (1.43 Å).", "A spectrum is unlikely to show the adiabatic value, since that form is so unlike the neutral, and a barrier may lie between them.", "In the search's def2-SVP, the lowest form with the neutral's bonds is a doublet 2.8 eV higher, which may not be a minimum."]}, "attachment": {"vertical_electron_affinity": {"eV": {"ωB97M-V": 0.09, "PBE0-D3(BJ)": 0.25, "r²SCAN-D4": 0.33, "B2GP-PLYP-D3(BJ)": 0.12, "CCSD(T)": 0.12}, "agreement": "They agree on its sign, and span 0.24 eV (267% of ωB97M-V's).", "of_which_eV": {"spin–orbit": 0.0}}, "adiabatic_electron_affinity": {"eV": {"ωB97M-V": 0.44, "PBE0-D3(BJ)": 0.46, "r²SCAN-D4": 0.45, "B2GP-PLYP-D3(BJ)": 0.37, "CCSD(T)": 0.32}, "agreement": "They agree on its sign, and span 0.14 eV (32% of ωB97M-V's).", "of_which_eV": {"zero-point": 0.1, "spin–orbit": 0.0}}, "anion's_vertical_detachment_energy": {"eV": {"ωB97M-V": 0.81, "PBE0-D3(BJ)": 0.81, "r²SCAN-D4": 0.85, "B2GP-PLYP-D3(BJ)": 0.71, "CCSD(T)": 0.71}, "agreement": "They agree on its sign, and span 0.14 eV (17% of ωB97M-V's).", "of_which_eV": {"spin–orbit": 0.0}}, "the_ion's_relaxation_from_the_neutral's_structure_in_ωB97M-V_eV": -0.24, "the_extra_electron's_orbital_in_the_relaxed_anion_in_ωB97M-V": {"percent_on": {"Sc 3d": 64, "Sc 4s": 22, "beyond the free atoms' filled and partly filled shells": 14}, "rms_radius_Å": 1.8, "without_that_electron_it_is_a": "singlet"}}, "breaking": {"a_threshold_is": "The least energy that an electron has to bring, for two parts at rest in their lowest forms. An ion can appear later than that, since no barrier or rate of breaking is calculated, and attachment happens only at the molecule's resonances, which aren't calculated either. A negative threshold means that the step gives out energy. To break a bond into neutrals or an ion pair, an electron usually has to excite the molecule first, which can take several eV more than the energy given. Only the breaks that are listed were calculated, and another, such as one within a ligand or the loss of H2 or HX, may need less.", "breaks": [{"parts": [{"species": "Sc(vinyl)2", "name": "divinylscandium", "spins": {"Sc(vinyl)2": "doublet", "Sc(vinyl)2⁺": "singlet", "Sc(vinyl)2⁻": "singlet"}, "in_ωB97M-V_eV": {"adiabatic ionisation energy": 5.53, "adiabatic electron affinity, to Sc(vinyl)2⁻ (rearranged)": 0.48}, "notes": ["Sc(vinyl)2 has 2 further Sc–C contacts at a bonding distance (2.46 Å) and 2 further Sc–H contacts at a bonding distance (2.16 Å).", "Sc(vinyl)2⁻ has 2 stretched or broken Sc–H bonds (2.88, 2.91 Å)."]}, {"species": "H", "name": "hydrogen atom", "spins": {"H": "doublet", "H⁺": "singlet", "H⁻": "singlet"}, "in_ωB97M-V_eV": {"adiabatic ionisation energy": 13.45, "adiabatic electron affinity": 0.76}}], "thresholds": [{"bond dissociation energy at 0 K": "ScH(vinyl)2 → Sc(vinyl)2 + H", "eV": {"ωB97M-V": 3.21, "PBE0-D3(BJ)": 3.04, "r²SCAN-D4": 3.08, "B2GP-PLYP-D3(BJ)": 3.18, "CCSD(T)": 3.31}, "agreement": "They agree on its sign, and span 0.27 eV (8% of ωB97M-V's).", "of_which_eV": {"zero-point": -0.17, "spin–orbit": 0.0}}, {"dissociative ionisation": "e⁻ + ScH(vinyl)2 → Sc(vinyl)2⁺ + H + 2 e⁻", "eV": {"ωB97M-V": 8.74, "PBE0-D3(BJ)": 8.55, "r²SCAN-D4": 8.56, "B2GP-PLYP-D3(BJ)": 8.68, "CCSD(T)": 8.82}, "agreement": "They agree on its sign, and span 0.27 eV (3% of ωB97M-V's).", "of_which_eV": {"zero-point": -0.13, "spin–orbit": 0.0}, "dissociation_energy_of_ScH(vinyl)2⁺_into_these_in_ωB97M-V_eV": 2.87}, {"dissociative ionisation": "e⁻ + ScH(vinyl)2 → Sc(vinyl)2 + H⁺ + 2 e⁻", "eV": {"ωB97M-V": 16.66, "PBE0-D3(BJ)": 16.68, "r²SCAN-D4": 16.69, "B2GP-PLYP-D3(BJ)": 16.76, "CCSD(T)": 16.91}, "agreement": "They agree on its sign, and span 0.25 eV (2% of ωB97M-V's).", "of_which_eV": {"zero-point": -0.17, "spin–orbit": 0.0}, "dissociation_energy_of_ScH(vinyl)2⁺_into_these_in_ωB97M-V_eV": 10.79}, {"dissociative attachment": "e⁻ + ScH(vinyl)2 → Sc(vinyl)2⁻ (rearranged) + H", "eV": {"ωB97M-V": 2.73, "PBE0-D3(BJ)": 2.53, "r²SCAN-D4": 2.63, "B2GP-PLYP-D3(BJ)": 2.72, "CCSD(T)": 2.65}, "agreement": "They agree on its sign, and span 0.20 eV (7% of ωB97M-V's).", "of_which_eV": {"zero-point": -0.2, "spin–orbit": 0.0}, "dissociation_energy_of_ScH(vinyl)2⁻_into_these_in_ωB97M-V_eV": 3.16}, {"dissociative attachment": "e⁻ + ScH(vinyl)2 → Sc(vinyl)2 + H⁻", "eV": {"ωB97M-V": 2.44, "PBE0-D3(BJ)": 2.46, "r²SCAN-D4": 2.41, "B2GP-PLYP-D3(BJ)": 2.67, "CCSD(T)": 2.58}, "agreement": "They agree on its sign, and span 0.26 eV (11% of ωB97M-V's).", "of_which_eV": {"zero-point": -0.17, "spin–orbit": 0.0}, "dissociation_energy_of_ScH(vinyl)2⁻_into_these_in_ωB97M-V_eV": 2.88}, {"ion pair": "e⁻ + ScH(vinyl)2 → Sc(vinyl)2⁺ + H⁻ + e⁻", "eV": {"ωB97M-V": 7.98, "PBE0-D3(BJ)": 7.97, "r²SCAN-D4": 7.88, "B2GP-PLYP-D3(BJ)": 8.17, "CCSD(T)": 8.1}, "agreement": "They agree on its sign, and span 0.29 eV (4% of ωB97M-V's).", "of_which_eV": {"zero-point": -0.13, "spin–orbit": 0.0}}]}, {"parts": [{"species": "ScH(vinyl)", "name": "hydrido(vinyl)scandium", "spins": {"ScH(vinyl)": "doublet", "ScH(vinyl)⁺": "singlet", "ScH(vinyl)⁻": "singlet"}, "in_ωB97M-V_eV": {"adiabatic ionisation energy": 6.06, "adiabatic electron affinity": 0.54}, "notes": ["ScH(vinyl) has 1 further Sc–C contact at a bonding distance (2.50 Å) and 1 further Sc–H contact at a bonding distance (2.24 Å)."]}, {"species": "C2H3", "name": "vinyl radical", "spins": {"C2H3": "doublet", "C2H3⁺": "singlet", "C2H3⁻": "singlet"}, "in_ωB97M-V_eV": {"adiabatic ionisation energy": 8.45, "adiabatic electron affinity": 0.7}}], "thresholds": [{"bond dissociation energy at 0 K": "ScH(vinyl)2 → ScH(vinyl) + C2H3", "eV": {"ωB97M-V": 3.57, "PBE0-D3(BJ)": 3.46, "r²SCAN-D4": 3.44, "B2GP-PLYP-D3(BJ)": 3.61, "CCSD(T)": 3.72}, "agreement": "They agree on its sign, and span 0.28 eV (8% of ωB97M-V's).", "of_which_eV": {"zero-point": -0.15, "spin–orbit": 0.0}}, {"dissociative ionisation": "e⁻ + ScH(vinyl)2 → ScH(vinyl)⁺ + C2H3 + 2 e⁻", "eV": {"ωB97M-V": 9.62, "PBE0-D3(BJ)": 9.5, "r²SCAN-D4": 9.41, "B2GP-PLYP-D3(BJ)": 9.7, "CCSD(T)": 9.82}, "agreement": "They agree on its sign, and span 0.41 eV (4% of ωB97M-V's).", "of_which_eV": {"zero-point": -0.1, "spin–orbit": 0.0}, "dissociation_energy_of_ScH(vinyl)2⁺_into_these_in_ωB97M-V_eV": 3.76}, {"dissociative ionisation": "e⁻ + ScH(vinyl)2 → ScH(vinyl) + C2H3⁺ + 2 e⁻", "eV": {"ωB97M-V": 12.02, "PBE0-D3(BJ)": 12.16, "r²SCAN-D4": 12.2, "B2GP-PLYP-D3(BJ)": 12.18, "CCSD(T)": 12.34}, "agreement": "They agree on its sign, and span 0.32 eV (3% of ωB97M-V's).", "of_which_eV": {"zero-point": -0.2, "spin–orbit": 0.0}, "dissociation_energy_of_ScH(vinyl)2⁺_into_these_in_ωB97M-V_eV": 6.15}, {"dissociative attachment": "e⁻ + ScH(vinyl)2 → ScH(vinyl)⁻ + C2H3", "eV": {"ωB97M-V": 3.03, "PBE0-D3(BJ)": 2.85, "r²SCAN-D4": 2.78, "B2GP-PLYP-D3(BJ)": 3.13, "CCSD(T)": 3.04}, "agreement": "They agree on its sign, and span 0.35 eV (12% of ωB97M-V's).", "of_which_eV": {"zero-point": -0.18, "spin–orbit": 0.0}, "dissociation_energy_of_ScH(vinyl)2⁻_into_these_in_ωB97M-V_eV": 3.46}, {"dissociative attachment": "e⁻ + ScH(vinyl)2 → ScH(vinyl) + C2H3⁻", "eV": {"ωB97M-V": 2.87, "PBE0-D3(BJ)": 2.94, "r²SCAN-D4": 2.98, "B2GP-PLYP-D3(BJ)": 3.01, "CCSD(T)": 3.05}, "agreement": "They agree on its sign, and span 0.18 eV (6% of ωB97M-V's).", "of_which_eV": {"zero-point": -0.17, "spin–orbit": 0.0}, "dissociation_energy_of_ScH(vinyl)2⁻_into_these_in_ωB97M-V_eV": 3.3}, {"ion pair": "e⁻ + ScH(vinyl)2 → ScH(vinyl)⁺ + C2H3⁻ + e⁻", "eV": {"ωB97M-V": 8.92, "PBE0-D3(BJ)": 8.98, "r²SCAN-D4": 8.95, "B2GP-PLYP-D3(BJ)": 9.1, "CCSD(T)": 9.15}, "agreement": "They agree on its sign, and span 0.23 eV (3% of ωB97M-V's).", "of_which_eV": {"zero-point": -0.12, "spin–orbit": 0.0}}]}], "notes": ["In ωB97M-V the lowest dissociative ionisation here is e⁻ + ScH(vinyl)2 → Sc(vinyl)2⁺ + H + 2 e⁻, at 8.74 eV. It's the lowest in the other methods too.", "In ωB97M-V the lowest dissociative attachment here is e⁻ + ScH(vinyl)2 → Sc(vinyl)2 + H⁻, at 2.44 eV. It's the lowest in the other methods too."]}, "structures": [{"species": "ScH(vinyl)2", "spin": "singlet", "in_ωB97X-D3(BJ)": {"parts": [{"part": "Sc", "count": 1, "Hirshfeld_charge_e": 0.6}, {"part": "H", "count": 1, "distances_Å": {"Sc–H": 1.84}, "Hirshfeld_charge_e": -0.24}, {"part": "vinyl", "count": 2, "distances_Å": {"Sc–C": 2.132}, "Hirshfeld_charge_e": -0.18}], "angles_degrees": {"C–Sc–C": [122], "C–Sc–H": [119]}, "zero_point_energy_eV": 2.366, "atoms_Å": "Sc 0.000 0.000 0.000; H 0.576 -0.332 1.716; C 0.738 -2.114 -1.019; C 1.007 -0.952 -1.620; H 0.321 -2.164 0.014; H 0.906 -3.117 -1.404; H 1.445 -0.981 -2.614; C -2.400 0.226 0.485; C -1.784 1.133 -0.278; H -1.839 -0.558 1.044; H -3.466 0.142 0.690; H -2.394 1.887 -0.767"}}, {"species": "ScH(vinyl)2⁺", "spin": "doublet", "⟨S²⟩_in_ωB97M-V": 0.76, "starts_relaxed": {"by the learned potential": 34, "by DFT": 4}, "in_ωB97X-D3(BJ)": {"parts": [{"part": "Sc", "count": 1, "Hirshfeld_charge_e": 0.88, "Hirshfeld_spin": 0.43}, {"part": "H", "count": 1, "distances_Å": {"Sc–H": 1.767}, "Hirshfeld_charge_e": -0.18, "Hirshfeld_spin": 0.0}, {"part": "vinyl", "count": 2, "distances_Å": {"Sc–C": 2.412}, "Hirshfeld_charge_e": 0.15, "Hirshfeld_spin": 0.29}], "angles_degrees": {"C–Sc–C": [35], "C–Sc–H": [125]}, "zero_point_energy_eV": 2.504, "atoms_Å": "Sc 0.000 0.000 0.000; H -0.039 -0.993 1.461; C 0.005 -1.776 -1.503; C -0.637 -0.767 -2.196; H -0.467 -2.289 -0.659; H 0.858 -2.285 -1.932; H -0.204 -0.435 -3.135; C -2.283 -0.115 -0.432; C -1.723 0.021 -1.688; H -2.188 -1.039 0.147; H -3.062 0.559 -0.098; H -2.013 0.879 -2.288"}}, {"species": "ScH(vinyl)2⁻", "spin": "doublet", "⟨S²⟩_in_ωB97M-V": 0.75, "starts_relaxed": {"by the learned potential": 34, "by DFT": 3}, "in_ωB97X-D3(BJ)": {"parts": [{"part": "Sc", "count": 1, "Hirshfeld_charge_e": 0.18, "Hirshfeld_spin": 0.91}, {"part": "H", "count": 1, "distances_Å": {"Sc–H": 1.96}, "Hirshfeld_charge_e": -0.3, "Hirshfeld_spin": 0.01}, {"part": "vinyl", "count": 2, "distances_Å": {"Sc–C": 2.271}, "Hirshfeld_charge_e": -0.44, "Hirshfeld_spin": 0.04}], "angles_degrees": {"C–Sc–C": [125], "C–Sc–H": [117]}, "zero_point_energy_eV": 2.266, "atoms_Å": "Sc 0.000 0.000 0.000; H 0.097 -0.966 1.703; C 2.133 -1.632 -1.073; C 1.486 -0.587 -1.613; H 2.933 -2.201 -1.562; H 1.891 -1.995 -0.066; H 1.822 -0.325 -2.623; C -2.310 1.466 0.935; C -1.615 1.582 -0.209; H -2.027 0.734 1.702; H -3.187 2.065 1.204; H -1.999 2.349 -0.891"}}], "notes_on_the_results": {"doubts": ["In the reference determinant of CCSD(T), Sc(vinyl)2⁻ is a mixture of spins (⟨S²⟩ is 0.64, against 0.00 for a pure singlet), which makes CCSD(T) and B2GP-PLYP-D3(BJ) less sure.", "In ωB97M-V, ScH(vinyl)⁻ is a mixture of spins (⟨S²⟩ is 0.27, against 0.00 for a pure singlet), and no energy is corrected for that."]}, "run_times": ["ωB97X-D3(BJ) relaxations of a neutral species, with its vibrations, and its single points in four functionals and with spin–orbit coupling, and its ions at that structure, its Hartree–Fock orbitals and its dipole in small fields, in PySCF, 5 runs (1 to 12 atoms): 6 to 1,997 s each on 4 vCPUs (AMD EPYC).", "CCSD(T) in a quadruple-zeta basis, in PySCF, 12 runs (11 to 12 atoms): 108 to 1,451 s each on 16 vCPUs (AMD EPYC, Intel Xeon).", "search over the ions' shapes, conformers and spins, with the learned potential OrbMol-v2, 4 runs (5 to 12 atoms): 47 to 159 s each on 4 vCPUs (AMD EPYC).", "ωB97X-D3(BJ) relaxations of a cation, with its vibrations, and its single points in four functionals and with spin–orbit coupling, in PySCF, 5 runs (1 to 12 atoms): 4 to 1,237 s each on 4 vCPUs (AMD EPYC).", "ωB97X-D3(BJ) relaxations of an anion, with its vibrations, and its single points in four functionals and with spin–orbit coupling, in PySCF, 5 runs (1 to 12 atoms): 4 to 2,154 s each on 4 vCPUs (AMD EPYC).", "CCSD(T) in a quadruple-zeta basis, in PySCF, 6 runs (1 to 5 atoms): 4 to 20 s each on 4 vCPUs (AMD EPYC).", "search over shapes, conformers and spins, with the learned potential OrbMol-v2 (7 atoms): 29 s on 4 vCPUs (AMD EPYC).", "CCSD(T) in a quadruple-zeta basis, in PySCF, 3 runs (7 atoms): 34 to 408 s each on 8 vCPUs (AMD EPYC)."]}